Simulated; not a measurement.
{"formula": "SmPt2Ge2", "space_group": "P4/nmm", "property": "optical response and colour of a metal", "method": {"name": "r²SCAN", "program": "our DFT code", "known_error": "In our tests on 21 metals, its reflectance near 633 nm missed the measured one by 4 percentage points in the median, but by 19 to 28 in copper, TiN and AuAl₂, and in an earlier test by 38 in VN."}, "notes": ["The spectrum is that of independent particles, without local fields or spin–orbit coupling. The free electrons' damping isn't calculated, but taken as 0.1 eV. The transitions between bands are smeared by 0.1 eV, and their lifetimes, which would smooth peaks and dips, are left out.", "A reflectance is a flat surface's at normal incidence, and the colour is that of its mirror reflection in daylight. They and ε are means over polarisations. The film is free-standing and has that mean ε, and the sunlight is AM1.5G. The sphere is far smaller than the wavelength, and a value for a range is a mean over photon energy. The dip is the lowest clear local minimum from 390 to 750 nm, and its place is only rough.", "The 4f electrons of Sm are held in the core, so every transition from or to them is missing.", "The lowest plasmon is taken as the first energy at which ε₁ rises through zero with an ε₂ under 2, or under 5 if that zero is sharp. The strongest peak of energy loss can lie far higher. Over 8 eV ε₁ often grazes zero, so the plasmon can be many eV wide, and another zero could have counted. Its energy hasn't been tested against measurement.", "The remaining notes are on the crystal's structure and ground state.", "A real form can lie above another if it is made at high pressure or temperature. DFT can also misrank two forms, as r²SCAN puts rutile above anatase, and hcp Co above bcc.", "Sm is calculated as trivalent, with its 4f electrons held in the core, so their moment and levels are left out. Its PAW file is pslibrary's, regenerated with an added f projector that was set by agreement with VASP.", "The ground state's values with spin–orbit coupling are our DFT code's without it, plus the changes that VASP finds in r²SCAN, since our DFT code can't add it with our PAW files that hold 4f electrons in the core."], "structure": {"origin_choice": 2, "cell": {"a": 4.344, "c": 9.919}, "sites": [["Sm", "2c", 0.25, 0.25, 0.2532], ["Pt", "2a", 0.75, 0.25, 0], ["Pt", "2c", 0.25, 0.25, 0.6228], ["Ge", "2b", 0.75, 0.25, 0.5], ["Ge", "2c", 0.25, 0.25, 0.8692]], "relaxed_in": "r²SCAN", "starting_structure": "a calculated one from the Materials Project"}, "values": {"unscreened_plasma_energy_of_free_electrons_eV": 4.77, "least_unscreened_plasma_energy_over_polarisations_eV": 3.03, "polarisation_of_plasmon_and_onset": "across c", "lowest_plasmon_eV": 16.77, "interband_onset_eV": null, "reflectance_percent": {"450 nm": 39, "550 nm": 45, "633 nm": 55, "650 nm": 56}, "permittivity_at_633_nm": {"ε1": -4.5, "ε2": 13}, "dip_in_reflectance": {"wavelength_nm": 500, "reflectance_percent": 35}, "interband_ε2": {"0.5 eV": 52, "0.75 eV": 41, "1 eV": 32, "1.25 eV": 23, "1.5 eV": 19, "2 eV": 12, "3 eV": 11, "5 eV": 8.0}, "plasmonic_quality_−ε1/ε2_at_633_nm": 0.34, "colour_CIELAB": {"L*": 73, "a*": 10, "b*": 8, "C*": 13}, "sunlight_absorbed_by_an_opaque_piece_percent": 42, "daylight_through_a_10_nm_film_percent": 41, "width_of_hyperbolic_range_eV": 0.0, "absorption_of_a_small_sphere_in_water_um2_per_um3": {"400 to 700 nm": 21, "700 to 1350 nm": 6.4}, "mean_interband_ε2_from_800_to_2500_nm": 32}, "ground_state": {"method": "r²SCAN", "program": "our DFT code", "energy_above_hull_meV_per_atom": 13, "magnetic_order_without_4f_moments": "none"}, "notes_on_the_results": {"notes": ["The free electrons' plasma energy is 4.77 eV (5.4 across c and 3.0 along c). The plasmon is given for light polarised across c, where the crystal conducts best. That polarisation's ε₁ first rises through zero at 2.34 eV, but with an ε₂ of 8.8 that is too damped to count as a plasmon. The lowest zero that is sharp, or has little loss, is the plasmon at 16.77 eV.", "Up to 8 eV, the mean ε₂ of the transitions between bands has a local peak of 11 at 2.9 eV. For light polarised across c, the ε₂ of the transitions between bands is already over 1 at 0.3 eV, the lowest energy that is looked at, so no onset is given. A clear window, in which it stays under 1 just above the plasmon, is looked for only where the plasmon lies under 5 eV.", "At 633 nm, depending on the polarisation, it reflects 53% across c and 60% along c, a contrast of 7 points.", "Between 0.5 and 5 eV, a small sphere of it in water absorbs with its most prominent peak at 2.28 eV, where its cross-section for each volume is 27 μm² per μm³ and ε is −1.4 + 7.4i for the polarisation that absorbs most. By 5 eV that cross-section has risen further, to 52. The sphere's plasmon needs ε₁ near −3.5 and a small ε₂.", "From 5.58 eV to 6.54 eV, ε₁ is negative for one polarisation and positive for another, and that is the widest of several such stretches. But to count as hyperbolic it has to be larger in size than ε₂ in both, and no such range is 0.05 eV wide. Within that stretch it comes nearest at 6.20 eV, where ε is 1.6 + 8.2i across c and −0.94 + 7.0i along c.", "The remaining notes are on the crystal's structure and ground state.", "The crystal lies 13 meV per atom above another structure of this formula, one built by analogy with a form of LaPt₂Ge₂, in space group P2_1/c."]}, "run_times": {"this_property": ["Our DFT code, r²SCAN single point with independent-particle optics (10 atoms, 294 k-points, 85 empty bands): 22 min on 4 vCPUs (AMD EPYC)."]}}